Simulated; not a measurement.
{"material": "amorphous Si₅₅B₂₉H₁₁C₅ at 2.268 g/cm³", "family": "covalent amorphous films", "design": {"base": "Si", "second": "C", "second_percent": 5, "third": "B", "third_percent": 29, "fourth": "H", "fourth_percent": 11, "packing": 98}, "nominal_atomic_percent": {"B": 29.0, "C": 5.0, "H": 11.0, "Si": 55.0}, "method": "One cell of this glass, which learned potentials quenched from the melt and DFT then relaxed. One cell's values scatter about the glass's. Springs hindered gas molecules from forming while it was hot, and where there is Si they also hinder any O from bonding to C or H. The density is an input. So fast a quench leaves far more dangling bonds than a real film has, and the composition may really crystallise or unmix. VASP then calculated the cells in r²SCAN+rVV10 at one k-point, without spin. A learned potential proposes how the ions follow a strain or a field, and directions in which it slides are pinned. That can leave one cell's modulus a fifth too high. The moduli are Voigt's averages, an upper bound. Neighbours are counted within 0.4 Å of the sum of their covalent radii but not across four-membered rings, and their means are over the atoms other than hydrogen. The mean bond length averages each kind of bond's median, and leaves out bonds to hydrogen. The formation energy is from the elements' crystals and molecules, with no correction. The electrons' responses are plain r²SCAN's. The spectrum is of independent electrons on a finer mesh, with the empty bands raised by HSE06's shift. The index is at 633 nm, from ε∞ in a finite field, with that spectrum's dispersion.", "check_against_measurements": {"summary": "Against measurements on deposited films, at their measured densities, this method's mean error, and its root-mean-square error in a change, were: Young's modulus 15% high and 31% (9 cases, and 4 with no value); index 31% high and 76% (10 cases, and 7 with no value); dielectric constant κ 4% low and 23% (13 cases, and 1 with no value). Over amorphous materials of all sorts, they were 1% high and 2% for 50 bond lengths, and 1% high and 13% for 53 coordination numbers. The index did no better than predicting no change. No formation energy or thermal conductivity was compared.", "properties": {"Young's modulus": {"bar": "missed, with an error in a change of 31%, against a bar of 22% and 143% for predicting no change", "least_change_taken_as_resolved": "37%"}, "dielectric constant κ": {"bar": "missed, with an error in a change of 23%, against a bar of 15% and 40% for predicting no change", "least_change_taken_as_resolved": "27%"}, "mean bond length": {"bar": "missed, with an error in a change of 2.7% among films, against a bar of 2% and 22% for predicting no change", "least_change_taken_as_resolved": "4%"}, "mean coordination number": {"bar": "missed, with an error in a change of 13% (15% among films), against a bar of 10% and 69% for predicting no change", "least_change_taken_as_resolved": "17%"}}, "failed": {"refractive index": "an error in a change of 76%, against a bar of 3.5% and 18% for predicting no change"}}, "atoms_in_the_cell": {"B": 30, "C": 5, "H": 12, "Si": 58}, "density_g_per_cm3": 2.268, "youngs_modulus_gpa": 123.351, "mean_coordination": 4.301, "mean_bond_length_angstrom": 2.106, "formation_energy_ev_per_atom": 0.278, "pressure_gpa": 0.884, "bulk_modulus_gpa": 86.419, "shear_modulus_gpa": 48.867, "failures": [], "structure_from_the_learned_potential": {"cubic_cell_side_angstrom": 11.403, "positions_angstrom": {"B": [[3.149, 1.953, 1.118], [7.759, 7.855, 0.469], [3.696, 9.704, 1.187], [1.281, 8.249, 6.629], [2.177, 8.478, 4.187], [2.548, 8.36, 1.053], [7.239, 0.334, 8.602], [8.744, 7.801, 3.429], [7.562, 8.339, 2.15], [4.762, 2.811, 5.893], [6.67, 10.69, 9.958], [0.185, 6.322, 2.026], [7.004, 6.789, 1.598], [1.482, 9.243, 2.726], [6.375, 10.255, 8.274], [4.172, 8.099, 1.575], [5.135, 9.742, 9.302], [2.077, 1.161, 11.256], [5.869, 3.616, 4.854], [3.814, 1.206, 11.009], [7.209, 7.111, 3.291], [3.261, 6.215, 9.718], [3.257, 3.727, 0.981], [11.069, 8.612, 4.456], [1.14, 1.999, 10.059], [5.204, 2.134, 4.205], [7.916, 6.068, 0.348], [4.507, 2.672, 0.344], [2.71, 1.4, 9.58], [9.158, 6.954, 5.752]], "C": [[0.977, 8.346, 5.189], [2.134, 9.863, 1.482], [9.579, 8.077, 4.75], [11.319, 9.288, 3.009], [10.155, 5.959, 6.427]], "H": [[1.383, 6.087, 7.483], [7.428, 9.864, 10.361], [5.906, 1.18, 4.415], [9.032, 5.654, 0.248], [4.527, 7.832, 2.714], [11.129, 6.462, 6.476], [5.022, 8.576, 9.505], [4.679, 1.689, 6.309], [4.219, 6.832, 9.331], [6.925, 8.268, 11.126], [2.399, 8.069, 7.031], [2.543, 7.187, 3.998]], "Si": [[2.076, 6.869, 2.435], [6.734, 0.118, 0.474], [6.336, 2.339, 1.088], [10.505, 4.464, 5.319], [0.016, 8.976, 8.021], [8.349, 11.047, 3.751], [2.637, 11.337, 8.173], [3.664, 1.321, 3.031], [4.509, 10.453, 2.951], [10.409, 4.967, 2.907], [6.845, 3.517, 6.781], [3.7, 5.114, 2.355], [4.533, 10.309, 7.166], [9.581, 8.396, 11.155], [6.607, 0.061, 6.645], [8.059, 5.355, 2.617], [0.913, 3.657, 8.955], [7.108, 3.198, 3.238], [7.193, 7.055, 6.415], [11.398, 6.664, 11.395], [10.845, 3.085, 1.608], [1.4, 3.753, 5.186], [9.069, 2.58, 6.37], [6.435, 2.149, 8.692], [8.871, 1.855, 4.164], [10.571, 10.758, 6.84], [1.448, 3.1, 0.431], [5.146, 6.463, 1.079], [4.316, 2.615, 9.54], [10.986, 1.422, 3.18], [7.398, 3.148, 10.621], [2.078, 7.561, 10.647], [5.729, 7.302, 4.666], [1.638, 1.582, 4.306], [3.403, 4.316, 6.261], [4.105, 9.065, 4.88], [2.422, 5.261, 8.193], [1.086, 0.628, 6.417], [8.952, 9.72, 5.541], [9.425, 5.833, 8.19], [4.181, 4.705, 10.746], [0.136, 2.715, 6.958], [9.445, 8.105, 8.83], [7.095, 5.465, 8.067], [7.694, 9.004, 7.478], [10.307, 10.747, 2.451], [10.421, 7.866, 2.257], [1.225, 10.781, 0.163], [9.202, 0.772, 8.134], [10.282, 10.698, 0.097], [10.648, 4.904, 9.956], [4.586, 10.739, 10.998], [6.777, 10.174, 2.344], [10.589, 1.215, 10.02], [9.646, 3.081, 11.01], [6.602, 5.294, 10.394], [4.694, 5.232, 4.532], [1.605, 9.638, 9.546]]}}, "structure_relaxed_by_dft": {"cubic_cell_side_angstrom": 11.403, "positions_angstrom": {"B": [[3.106, 1.913, 1.164], [7.652, 7.881, 0.407], [3.689, 9.618, 1.204], [1.294, 8.282, 6.643], [2.034, 8.334, 4.125], [2.559, 8.326, 0.94], [7.275, 0.231, 8.781], [8.837, 7.646, 3.39], [7.396, 8.355, 2.058], [5.009, 3.135, 5.763], [6.543, 10.615, 10.024], [0.301, 6.36, 1.924], [6.977, 6.759, 1.545], [1.408, 9.267, 2.662], [6.427, 10.187, 8.321], [4.043, 7.899, 1.569], [5.104, 9.732, 9.32], [2.034, 1.156, 11.259], [5.692, 3.528, 4.25], [3.784, 1.176, 11.055], [7.271, 7.131, 3.226], [3.301, 6.202, 9.722], [3.252, 3.701, 1.027], [11.037, 8.572, 4.414], [1.137, 2.047, 10.043], [4.99, 1.956, 4.387], [7.96, 6.134, 0.284], [4.502, 2.63, 0.408], [2.706, 1.41, 9.59], [9.189, 6.921, 5.769]], "C": [[0.975, 8.344, 5.158], [2.077, 9.787, 1.422], [9.584, 8.031, 4.736], [11.277, 9.253, 2.986], [10.231, 5.955, 6.44]], "H": [[1.483, 6.149, 7.388], [7.292, 9.876, 10.624], [5.855, 1.116, 4.432], [9.101, 5.776, 0.191], [4.453, 7.731, 2.715], [11.159, 6.54, 6.589], [4.857, 8.572, 9.437], [4.438, 1.866, 5.583], [4.305, 6.761, 9.345], [6.809, 8.21, 11.023], [2.447, 8.195, 7.0], [3.213, 8.136, 4.721]], "Si": [[2.121, 6.923, 2.455], [6.673, 0.081, 0.532], [6.385, 2.35, 1.072], [10.89, 4.676, 5.203], [11.401, 8.933, 8.029], [8.324, 11.023, 3.772], [2.581, 11.38, 8.168], [3.535, 1.222, 3.083], [4.409, 10.414, 2.938], [10.553, 5.02, 2.829], [6.766, 3.283, 6.94], [3.668, 5.065, 2.455], [4.596, 10.454, 7.202], [9.498, 8.466, 11.177], [6.58, 0.372, 6.853], [8.23, 5.426, 2.504], [0.898, 3.685, 8.901], [7.268, 3.328, 3.066], [7.242, 6.916, 6.475], [0.056, 6.681, 11.336], [10.855, 3.087, 1.615], [1.588, 3.763, 5.149], [8.932, 2.316, 6.503], [6.44, 2.043, 8.889], [8.823, 1.849, 4.202], [10.531, 10.696, 6.825], [1.448, 3.086, 0.446], [5.127, 6.319, 1.131], [4.325, 2.598, 9.599], [10.917, 1.426, 3.177], [7.455, 3.155, 10.651], [2.111, 7.609, 10.538], [5.889, 7.215, 4.671], [1.538, 1.537, 4.324], [3.468, 4.329, 6.378], [4.491, 9.15, 5.005], [2.426, 5.296, 8.216], [0.968, 0.704, 6.457], [8.899, 9.655, 5.534], [9.444, 5.757, 8.191], [4.153, 4.683, 10.769], [11.342, 2.833, 6.896], [9.444, 8.032, 8.847], [7.125, 5.306, 8.094], [7.709, 8.908, 7.477], [10.271, 10.751, 2.464], [10.427, 7.85, 2.086], [1.161, 10.774, 0.127], [9.198, 0.638, 8.223], [10.2, 10.758, 0.118], [10.673, 4.935, 9.953], [4.538, 10.712, 11.034], [6.701, 10.181, 2.417], [10.609, 1.23, 10.019], [9.687, 3.109, 11.007], [6.647, 5.268, 10.414], [4.656, 5.232, 4.6], [1.571, 9.665, 9.504]]}}, "run_times": ["melt and quenches on learned NEPs in LAMMPS, and an anneal on PET-MAD-S 1.6, 6 runs (105 to 111 atoms): 3,673 to 6,217 s each on 4 vCPUs (AMD EPYC, Intel Xeon).", "r²SCAN+rVV10 relaxation in VASP, 6 runs (105 to 111 atoms): 377 to 808 s each on 16 vCPUs (AMD EPYC, Intel Xeon).", "r²SCAN response to a field in VASP, with no result, 2 runs: 36 to 56 s each on 16 vCPUs (Intel Xeon).", "r²SCAN+rVV10 elastic constants in VASP, 6 runs (105 to 111 atoms): 533 to 1,188 s each on 16 vCPUs (AMD EPYC).", "HSE06 levels in VASP, 4 runs (109 to 111 atoms): 69 to 164 s each on 16 vCPUs (AMD EPYC).", "r²SCAN optical spectrum in VASP, 4 runs (109 to 111 atoms): 200 to 512 s each on 16 vCPUs (AMD EPYC, Intel Xeon).", "r²SCAN response to a field in VASP, 2 runs (109 to 111 atoms): 891 to 1,443 s each on 16 vCPUs (AMD EPYC, Intel Xeon).", "r²SCAN+rVV10 force constants in VASP, 2 runs (109 to 111 atoms): 381 to 618 s each on 16 vCPUs (AMD EPYC)."]}